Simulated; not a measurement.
{"formula": "NdNiGa2", "space_group": "Cmmm", "property": "orbital make-up of the electronic states", "method": {"name": "r²SCAN, with Löwdin's projections of the states", "program": "our DFT code", "known_error": "In our tests on 61 crystals, our DFT code and VASP agreed within 0.05 eV on a centre and 1 point on a share nine times in ten, but another choice of orbitals often changes a share by 10 to 60% of itself, and typically moves a centre by 0.1 eV, or by 0.3 for an early metal's d and 0.7 for a metal's p."}, "notes": ["Our DFT code projects the states on free atoms' orbitals, made orthogonal by Löwdin's method, and our own script averages over energy, so counts and shares are approximate.", "A shell's centre is the mean energy of the middle 80% of its filled states, over all its element's atoms, and its marks are the means around their 10% and 90% points. Its count includes its share of the bonds, so a formally empty shell has one too.", "Energies are from the Fermi level, and states are counted down to −12 eV, or −17 for Nd 5d, Ga 4s and Ga 4p. A shell may have gaps between its marks, so its centre is a mean and needn't be a level. Weight in a distant band can pull a mark far out, and the centre too.", "Densities of states are of both spins, and are converged to about 5%, except beside narrow peaks and in dips. Those at the Fermi level are averaged over about 0.1 eV, so beside a steep edge they take in its tail.", "The rest of the states lies in shells that aren't named, such as most elements' outer s, or in no orbital, as between the atoms. Most metals' empty p shells aren't projected on, so their neighbours' counts and shares take in part of that weight.", "The d shell of Nd is wide enough to take in part of the neighbours' states, so its weight in the filled states and at the Fermi level can be too high.", "The remaining notes are on the crystal's structure and ground state.", "Nd is calculated as trivalent, with its 4f electrons held in the core, so their moment and levels are left out. Its PAW file is pslibrary's, regenerated with an added f projector that was set by agreement with VASP."], "caution": "The crystal's structure or ground state is in some doubt; see the notes after the results.", "values": {"filled_shells": {"Nd 5d": {"electrons_per_atom": 2.1, "centre_eV": -2.16, "lower_mark_eV": -6.5, "upper_mark_eV": -0.3}, "Ni 3d": {"electrons_per_atom": 8.8, "centre_eV": -1.94, "lower_mark_eV": -3.1, "upper_mark_eV": -1.0}, "Ga 4s": {"electrons_per_atom": 1.1, "centre_eV": -6.54, "lower_mark_eV": -8.8, "upper_mark_eV": -3.1}, "Ga 4p": {"electrons_per_atom": 2.3, "centre_eV": -2.53, "lower_mark_eV": -6.6, "upper_mark_eV": -0.4}}, "states_at_the_fermi_level_per_eV_per_atom": 0.56, "mean_states_per_eV_per_atom_in_ranges_from_the_fermi_level": {"−1.5 to 0 eV": 0.82, "−0.3 to 0 eV": 0.6, "0 to 0.3 eV": 0.51, "0 to 1.5 eV": 0.43}, "shares_at_the_fermi_level_percent": {"Ga 4p": 37, "Nd 5d": 34, "Ni 3d": 23, "Ga 4s": 2, "the rest": 4}, "states_at_the_fermi_level_per_eV_per_atom_of_its_element": {"Nd 5d": 0.77, "Ni 3d": 0.52, "Ga 4s": 0.019, "Ga 4p": 0.41}}, "structure": {"cell": {"a": 4.175, "b": 17.401, "c": 4.158}, "sites": [["Nd", "4i", 0, 0.358, 0], ["Ni", "4j", 0, 0.0724, 0.5], ["Ga", "2a", 0, 0, 0], ["Ga", "2c", 0.5, 0, 0.5], ["Ga", "4j", 0, 0.2092, 0.5]], "relaxed_in": "r²SCAN", "starting_structure": "a measured one from the Crystallography Open Database"}, "ground_state": {"method": "r²SCAN", "program": "our DFT code", "energy_above_hull_meV_per_atom": 0, "magnetic_order_without_4f_moments": "none"}, "notes_on_the_results": {"notes": ["Within 1.5 eV of the Fermi level the density of states, per eV and atom and averaged over about 0.1 eV, is highest (1.60) at the lower end of that range. Within 1.5 eV of the Fermi level it is lowest (0.22) at the upper end of that range.", "The remaining notes are on the crystal's structure and ground state.", "Learned potentials relaxed some other structures of this formula and put them higher, and DFT didn't calculate them, so one may still be lower."]}, "run_times": {"this_property": ["Our DFT code, r²SCAN single point with density of states (8 atoms, 9×9×9 k-mesh, 16×16×16 k-mesh for the density of states): 36 s on 16 vCPUs (AMD EPYC)."]}}